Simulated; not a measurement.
{"formula": "Y4Al2O9", "space_group": "P2_1/c", "property": "point defect", "of": {"defect": "Cl on O's site", "site": ["O", "4e", 0.0777, 0.506, 0.3932]}, "method": {"name": "r²SCAN supercell at one k-point, searched from several starting structures in PBEsol, corrected for its size, and set against HSE06's band edges", "program": "VASP 6.6.1, with our DFT code for the band edges and the permittivity, and pydefect 0.10.1 for the correction", "known_error": "Twenty donors' levels were 0.15 eV from measured ones on average, but the seven deeper than 0.1 eV were 0.4 off and the worst 1.4; formation energies were 0.5 eV off for Schottky and Frenkel pairs, nearly all in halides, and a like calculation of neutral oxygen vacancies was 0.8 eV off."}, "notes": ["The remaining notes are on the crystal's structure and ground state.", "The gap in r²SCAN is typically 20 to 30% too narrow, by our tests."], "caution": "Some of these results are doubtful; see the notes after them.", "structure": {"cell": {"a": 7.373, "b": 10.47, "c": 11.136, "beta": 108.53}, "sites": [["Y", "4e", 0.0232, 0.0956, 0.3064], ["Y", "4e", 0.1624, 0.621, 0.5845], ["Y", "4e", 0.3394, 0.1272, 0.9382], ["Y", "4e", 0.476, 0.6098, 0.2146], ["Al", "4e", 0.217, 0.1798, 0.6277], ["Al", "4e", 0.3459, 0.6777, 0.886], ["O", "4e", 0.0738, 0.2349, 0.4807], ["O", "4e", 0.0777, 0.506, 0.3932], ["O", "4e", 0.2115, 0.0171, 0.653], ["O", "4e", 0.2107, 0.7366, 0.2526], ["O", "4e", 0.2309, 0.2387, 0.2687], ["O", "4e", 0.304, 0.5185, 0.8389], ["O", "4e", 0.3628, 0.731, 0.0378], ["O", "4e", 0.4334, 0.2391, 0.6163], ["O", "4e", 0.436, 0.5074, 0.608]], "relaxed_in": "r²SCAN", "starting_structure": "a measured one from the Crystallography Open Database"}, "values": {"host_band_gap_eV": 6.04, "stable_charges": null, "transition_levels": [{"charges": "+1/0", "above_valence_band_eV": null, "below_conduction_band_eV": null}, {"charges": "0/-1", "above_valence_band_eV": null, "below_conduction_band_eV": null}], "formation_energy_with_fermi_level_at_valence_band_top_eV": {"+1": -3.46, "0": null, "-1": 7.44}, "formation_energy_with_fermi_level_in_mid_gap_eV": -0.45, "growth_for_these_energies": {"favours_the_defect": "most", "chemical_potentials_from_elements_at_0_K_eV": {"Cl": -3.42, "O": -5.55}, "in_equilibrium_with": ["the phases into which the crystal would decompose, in its place", "solid Y₂O₃ from the Materials Project", "solid YAlO₃ from the Materials Project", "solid YAl₂ from the Materials Project", "solid YOCl from the Materials Project"]}, "unpaired_electrons": {"+1": 0, "0": 1, "-1": 0}}, "ground_state": {"method": "r²SCAN", "program": "our DFT code", "energy_above_hull_meV_per_atom": 20, "magnetic_order": "none"}, "notes_on_the_results": {"notes": ["Charges from +1 to −1 were calculated, in a supercell of 120 atoms whose images lie 11.2 Å apart. There, at one mean-value k-point, away from Γ, VASP relaxed 13 defect structures with PBEsol, and then, with r²SCAN, the best at each charge that the defect held. A relaxation stops, often at its first step in the second functional, once it is predicted to gain under 4 meV more in the first or 8 meV in the second, and that gain is counted. One that runs out of steps may have up to 50 meV left. The size correction (after Kumagai and Oba) uses a static permittivity of 11.9 to 15.7 by axis. Of three sites it is on the one that is lowest at a charge of +1, by 0.86 and 1.69 eV in PBEsol. Its other charges were started only there, and on another site its levels may differ. Of the nine sites that O has, only three were calculated.", "Aligned by the mean electrostatic potential, HSE06's valence-band top lies 0.78 eV below r²SCAN's, and its conduction-band bottom 0.23 eV above r²SCAN's, whose gap is 5.03 eV with the supercell's settings. Unless it is said below, a deep level stays put while those edges move, so its depth changes by that edge's shift.", "The charges' crossing (+1/−1) lies 5.45 eV above the valence-band top.", "At a charge of +1, it has 4 Y at 2.64 to 2.71 Å and 5 O at 3.00 to 3.21 Å, where O had 4 Y at 2.29 to 2.35 Å and 5 O at 2.95 to 3.20 Å. At a charge of −1, it has 4 Y at 2.65 to 2.74 Å and 6 O at 3.02 to 3.21 Å, where O had 4 Y at 2.29 to 2.35 Å and 5 O at 2.95 to 3.20 Å. At a charge of 0 the defect has the localised electron. 27% of its orbital is on one Y, with 31% in all on four O nearby. The Y's 5 bonds to O, of 2.16 to 2.30 Å, lengthen by between 0.01 and 0.07 Å, and its bond to Cl, of 2.68 Å, lengthens by 0.04 Å. The Y moves 0.19 Å relative to those neighbours.", "These energies put the crystal 20 meV per atom above its competing phases of other formulas, which is within the functional's error, so it is taken as level with them, which narrows the chemical potentials' range or fixes them.", "The following capture's numbers are only for information, and aren't settled, since the energy of one of its two charges isn't. At a charge of 0 the defect can capture a hole from the valence-band top, which frees 5.22 eV. The atoms then move, by 2.7 amu^½ Å in mass-weighted distance, and give 1.52 eV to phonons, so the emission peaks at 3.70 eV. Of that relaxation, 0.32 eV is the correction for the cell's size, mostly for the ions' polarisation beyond it. The motion and its forces are only those within the cell. By the forces that set off that motion, the phonons' mean energy is 60 meV, and so the Huang–Rhys factor is 25. That makes the band 0.71 eV wide at half its height in the cold, and 0.78 eV at 300 K. The two states' parabolas cross 2.3 eV up, which is the classical barrier to capture without light. Any error in HSE06's gap passes into these energies.", "At a charge of 0 the electron is loosely trapped. In our tests such ones came out up to 1.1 eV deeper than in HSE06, so that charge's energy and levels aren't settled.", "These numbers aren't settled, and are only for information. The charges that came out stable are +1, 0 and −1. With the Fermi level at the valence-band top, the formation energy came out at 1.75 eV at a charge of 0. A localised carrier's energy is from an orbital of the distorted cell without it, and moves with its band edge from r²SCAN to HSE06. Counted from the valence-band top, the runs put the level (+1/0) at 5.22 eV and the level (0/−1) at 5.68 eV.", "Cl₂ and O₂ are taken as no richer than at 1000 K and 1 bar, and all else is at 0 K. With the Fermi level less than 3.46 eV above the valence-band top its energy is below zero, so it would form until it had pushed the Fermi level back. The supercell's shape and volume were held, and the strain around this Cl reaches its images, so the formation energies may be too high or too low.", "Only the nearest neighbours are listed, so longer bonds may be left out. HSE06 often makes so wide a gap too narrow, by a few tenths of an eV or, in the widest, by over 2 eV, so levels may lie further from one edge or both than is given, and one just inside the true gap may be missed. The edges' error also passes into the formation energies of charged states, and of those with a shallow or localised carrier."]}, "run_times": {"this_property": ["Our DFT code, r²SCAN single point (60 atoms, 12 k-points): 19 s on 4 vCPUs (AMD EPYC 9R45).", "Our DFT code, HSE06 single point with band energies (60 atoms, 6 k-points, bands at 1 k-point): 3.1 min on 32 vCPUs (AMD EPYC).", "Our DFT code, r²SCAN single point with band energies (60 atoms, 24 k-points, bands at 4 k-points): 19 s on 16 vCPUs (AMD EPYC).", "Our DFT code, r²SCAN DFPT Γ-point phonons, permittivity and Born charges with their ground state (60 atoms, 12 k-points, further k-points of its own for the field's response): 4.7 min on 16 vCPUs (AMD EPYC).", "pydefect, finite-size charge corrections, 19 runs: 2 to 7 s each on 4 vCPUs, summing to 56 s.", "Its runs, timed or not, include those on the perfect crystal, and any on an element, but not those behind its hull of competing phases."]}}